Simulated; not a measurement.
{"formula": "CaAgZnF6", "space_group": "P4_2nm", "property": "a calculation that gave no result", "of": {"calculation": "magnetocrystalline anisotropy", "settings": {"functional": "r2SCAN", "self-consistent": false}}, "method": {"name": "magnetocrystalline anisotropy, for the crystal as relaxed in r²SCAN", "program": "dft"}, "notes": ["The remaining notes are on the crystal's structure and ground state.", "r²SCAN can choose the wrong magnetic order, or give one to a crystal that really has none."], "caution": "The crystal's structure or ground state is in some doubt; see the notes after the results.", "structure": {"cell": {"a": 4.909, "c": 10.37}, "sites": [["Ag", "2a", 0, 0, 0], ["Ca", "2a", 0, 0, 0.3291], ["Zn", "2a", 0, 0, 0.6667], ["F", "4c", 0.1862, 0.1862, 0.8161], ["F", "4c", 0.1974, 0.1974, 0.5089], ["F", "4c", 0.2163, 0.2163, 0.166]], "relaxed_in": "r²SCAN", "starting_structure": "a calculated one from the Alexandria database"}, "ground_state": {"method": "r²SCAN", "program": "dft", "energy_above_hull_meV_per_atom": 75, "magnetic_order": "antiferromagnetic"}, "notes_on_the_results": {"notes": ["The anisotropy is not settled, since second variation couldn't be solved, and self-consistent runs alone aren't made for an order of so low a symmetry. The finest k-mesh has 32 points, with a smearing of 0.05 eV.", "The remaining notes are on the crystal's structure and ground state.", "Without a U, the gap in r²SCAN of a compound with moments on an open d shell can be several times too narrow."]}, "run_times": {"this_calculation": ["r²SCAN single point with force-theorem magnetic anisotropy, stopped by an error (36 atoms, 32 k-points, spin-polarised): 2.9 min on 16 vCPUs (AMD EPYC).", "r²SCAN single point (36 atoms, 32 k-points, spin-polarised): 38 s on 16 vCPUs (AMD EPYC).", "pymatgen, Ewald sums of magnetic dipoles: 1 s on 4 vCPUs (Intel Xeon).", "Together these used 56 vCPU-minutes."]}}